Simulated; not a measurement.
{"material": "amorphous SiO₂/largely crystalline HfO₂ with an oxide layer of 75% P and 25% Sr", "family": "dipole layers between amorphous silica and largely crystalline hafnia", "design": {"dopant": "Sr", "codopant": "P", "share": 75}, "added_cations_1e14_per_cm2": {"P": 5.44, "Sr": 1.81}, "method": "Learned potentials made this structure. NEP89 quenched the two films, and PET-MAD relaxed them, and then, with every mass set to 25 u, melted the middle of the stack at 5000 K, held it at 3200 K for 4.5 ps, cooled it to 1400 K in 9 ps and then to 100 K, and relaxed it. r²SCAN at 500 eV (PAW, Γ point, dipole correction) then relaxed it for up to 12 steps, towards 0.12 eV/Å. Atoms tagged 0 stayed where the potentials put them, and those tagged 2 moved as one body. The undoped stacks' and crystalline oxides' values were calculated beforehand in the DFT code, with the same PAW files. A threshold shift is the vacuum step of a blank, which is the same stack with a layer of HfO₂, less this stack's. In trials with P alone, no chain of bonds joined the silica to the hafnia in 3 of 16 cells. The shift of such a cell is that of two separate faces with the oxide between them, and not of a bonded gate stack.", "check_against_measurements": "This method missed its check: for six elements, differences between mean shifts were 0.32 V off, where 0.25 was allowed and predicting no change gives 0.44. That supports a large change's direction, and not its size. The other quantities are unchecked. No measured shift was compared for P. Measured with Sr alone, in other stacks: the most negative of five caps of unknown dose (Kirsch et al., Applied Physics Letters, 2008), whose shifts were 0.25 to 0.6 V in size (Sivasubramani et al., VLSI Symposium 2007).", "limits": "There is no silicon channel, gate metal or fixed charge, and the layer was put at the interface by hand. The potentials have no explicit long-range electrostatics. PET-MAD's energies favour large dipoles more than r²SCAN's do, so it probably exaggerates differences between layers. The slab's free faces can set its gap. The melt's height is fixed by an assumed volume for each oxide, which the added thickness mostly repeats.", "note": "This is one small glass. Its step scatters from glass to glass by 0.6 to 1.2 V, depending on the layer, so only the mean of many is a prediction. A state's shares are as the DFT code divides it among the atoms, and another division would give other shares.", "zero_of_the_shifts": "The blank only adds HfO₂ to HfO₂, which should shift nothing, yet its vacuum step lies 0.26 ± 0.05 V from that of the stack with no layer, for an unknown cause. So the zero of these shifts is unsure by about that much, and those from the blank were mostly more negative than the measured ones.", "threshold_shift_of_all_cells_V": {"mean": -0.526, "standard_error": 0.096, "cells": 126, "mean_from_the_stack_with_no_layer": -0.262}, "r2SCAN": {"vacuum_step_hafnia_less_silica_eV": 0.595, "slab_gap_eV": 4.315, "highest_filled_state_shares": {"Si": 0.0, "O": 0.95, "Hf": 0.04, "P": 0.0, "Sr": 0.0}, "lowest_empty_state_shares": {"Si": 0.01, "O": 0.47, "Hf": 0.51, "P": 0.01, "Sr": 0.01}, "threshold_shift_V": -0.992, "largest_force_left_eV_per_angstrom": 0.079, "dopants": {"P": {"effective_coordination_number": 3.89, "oxygen_bond_angstrom": 1.534, "share_of_its_oxygens_on_Si": 0.35, "share_of_its_oxygens_on_Hf": 0.43}, "Sr": {"effective_coordination_number": 4.93, "oxygen_bond_angstrom": 2.5, "share_of_its_oxygens_on_Si": 0.44, "share_of_its_oxygens_on_Hf": 0.44}}, "Si_O_Si_bridges": 42, "oxygens_on_one_Si": 12, "O_O_bonds": 0}, "structure_from_the_learned_potentials": {"cell_angstrom": [10.5, 10.5, 31.0], "elements": "Si O O Si Si Si Si O O Si Si O Si O O O O O O Si O O Si O O O O Si O Si O Si O O O O O O Si O O O Si O Si O Si Si O Si O Si Si O O Si O O O O O O O Si O Si O O O O O O O O O O Hf O O O O O O Hf Hf O Hf Hf Hf Hf O Hf O O Hf Hf Hf O O O O O O Hf Hf O O O O O O O Hf O O Hf O O O O O Hf O Hf O O O O O O O Hf O Hf O Hf Hf O O O Hf O Hf Hf P O O P O O O O O O P P P Sr O Sr O P O O O O O O O", "tags": "1110011111001010100011011001101010001010101110000111001010011011011101011112112112111111121112112111212211211121221112212111221212211211211122111111111111111111111111111", "positions_angstrom": [[0.25, 1.587, 13.065], [2.088, 5.887, 10.408], [4.032, 7.224, 11.446], [3.596, 3.694, 6.601], [5.059, 10.08, 8.421], [8.803, 4.908, 11.604], [9.793, 7.998, 15.314], [10.102, 0.386, 12.221], [9.71, 2.776, 13.163], [3.564, 9.553, 13.81], [6.963, 6.134, 8.188], [6.933, 4.547, 8.479], [10.032, 9.746, 11.08], [4.485, 0.013, 5.211], [4.586, 4.981, 10.377], [4.47, 0.942, 7.725], [1.707, 2.14, 12.609], [0.477, 1.61, 7.868], [4.698, 9.013, 7.273], [1.615, 8.083, 7.06], [10.264, 8.114, 13.731], [10.265, 5.928, 9.288], [4.222, 6.594, 6.554], [10.412, 4.649, 11.39], [8.075, 3.77, 10.708], [10.227, 4.294, 7.21], [6.672, 10.283, 8.588], [4.782, 8.641, 11.23], [3.749, 0.465, 14.607], [5.058, 1.201, 6.208], [8.418, 4.869, 13.193], [3.952, 9.093, 5.81], [10.236, 0.044, 9.723], [4.401, 7.62, 5.273], [2.312, 8.982, 5.851], [0.42, 6.954, 6.988], [1.835, 6.868, 12.962], [8.428, 6.353, 7.486], [4.422, 3.509, 9.694], [5.656, 6.439, 7.296], [1.944, 9.298, 13.684], [4.059, 3.789, 8.149], [3.062, 2.962, 12.219], [3.385, 2.672, 10.652], [7.254, 3.273, 9.41], [4.502, 2.638, 5.757], [7.608, 0.792, 7.689], [0.862, 3.185, 7.685], [8.03, 2.126, 8.56], [7.582, 7.728, 10.755], [0.738, 8.691, 11.541], [0.816, 4.992, 10.079], [9.959, 5.845, 7.727], [2.048, 3.235, 6.585], [8.699, 8.891, 10.867], [10.395, 0.1, 8.122], [6.935, 7.273, 9.345], [1.39, 3.783, 9.112], [3.802, 5.15, 5.953], [4.542, 9.446, 9.83], [4.188, 9.664, 12.348], [8.996, 0.065, 7.26], [0.213, 4.84, 14.623], [3.432, 5.732, 11.271], [0.916, 9.347, 7.861], [9.42, 4.007, 14.174], [5.811, 2.677, 9.83], [6.335, 8.351, 11.573], [6.688, 1.162, 6.373], [3.102, 4.583, 12.43], [2.917, 7.122, 7.469], [8.284, 6.391, 11.292], [3.526, 10.327, 21.58], [9.279, 1.676, 20.981], [9.378, 9.726, 21.035], [6.763, 0.274, 25.789], [8.045, 5.435, 19.391], [5.89, 0.087, 17.146], [8.693, 6.051, 24.149], [1.072, 8.321, 21.526], [3.352, 1.929, 17.561], [9.957, 4.011, 23.408], [4.141, 7.469, 19.646], [7.549, 0.449, 21.192], [2.812, 8.695, 20.628], [10.144, 5.802, 20.422], [3.136, 1.604, 19.805], [3.968, 5.306, 19.095], [0.175, 2.4, 22.447], [5.291, 5.851, 24.659], [9.168, 7.454, 22.019], [5.555, 2.38, 22.832], [6.67, 8.441, 21.733], [3.604, 9.442, 24.617], [5.365, 6.982, 21.284], [10.39, 5.907, 22.749], [7.63, 7.629, 23.443], [3.879, 2.402, 21.628], [7.66, 4.951, 17.549], [6.998, 2.197, 17.997], [6.676, 4.852, 25.633], [0.061, 4.287, 17.286], [0.396, 7.552, 23.913], [5.523, 9.893, 24.599], [0.094, 0.605, 19.842], [8.416, 7.326, 19.005], [7.437, 2.717, 23.699], [6.249, 6.093, 22.886], [6.115, 5.639, 19.858], [3.719, 7.741, 22.314], [2.015, 2.514, 23.534], [2.136, 5.504, 18.155], [2.768, 0.586, 23.362], [6.089, 7.922, 24.769], [8.404, 7.298, 15.52], [10.031, 7.896, 20.072], [6.647, 2.143, 21.179], [6.409, 0.306, 22.982], [4.649, 4.138, 23.636], [10.188, 9.487, 18.599], [3.537, 6.582, 25.161], [2.93, 4.122, 22.415], [3.91, 5.334, 21.128], [1.503, 8.908, 17.704], [8.572, 9.308, 24.06], [9.916, 0.842, 23.504], [1.19, 0.068, 16.559], [8.928, 2.438, 25.738], [1.107, 3.853, 21.331], [1.864, 5.677, 23.126], [4.484, 1.328, 24.185], [0.829, 4.199, 19.274], [9.528, 1.346, 16.789], [8.206, 0.967, 24.62], [2.246, 10.2, 19.203], [10.239, 9.259, 22.915], [8.33, 4.094, 24.834], [9.18, 3.735, 19.296], [1.323, 0.966, 21.399], [0.972, 2.164, 19.026], [2.487, 7.71, 23.917], [1.482, 9.641, 23.665], [8.708, 3.212, 17.386], [1.399, 5.318, 16.171], [10.371, 0.435, 15.941], [0.548, 7.493, 16.254], [0.291, 1.047, 14.602], [1.122, 8.138, 12.959], [7.209, 0.03, 19.247], [8.462, 3.596, 15.393], [1.409, 7.673, 19.216], [5.41, 7.176, 16.488], [4.574, 4.197, 17.377], [9.512, 9.634, 15.697], [6.222, 0.915, 18.349], [4.865, 1.561, 14.338], [4.045, 7.562, 15.955], [7.322, 8.691, 17.307], [5.029, 1.164, 19.291], [6.776, 5.431, 15.378], [4.307, 8.34, 14.594], [3.75, 3.077, 16.699], [3.316, 8.535, 16.871], [4.8, 2.57, 15.566], [3.182, 6.358, 15.628], [6.208, 1.058, 14.107], [2.953, 3.628, 19.536], [2.579, 3.664, 15.898], [4.278, 2.397, 13.153]]}, "structure_after_r2SCAN": {"cell_angstrom": [10.5, 10.5, 31.0], "elements": "Si O O Si Si Si Si O O Si Si O Si O O O O O O Si O O Si O O O O Si O Si O Si O O O O O O Si O O O Si O Si O Si Si O Si O Si Si O O Si O O O O O O O Si O Si O O O O O O O O O O Hf O O O O O O Hf Hf O Hf Hf Hf Hf O Hf O O Hf Hf Hf O O O O O O Hf Hf O O O O O O O Hf O O Hf O O O O O Hf O Hf O O O O O O O Hf O Hf O Hf Hf O O O Hf O Hf Hf P O O P O O O O O O P P P Sr O Sr O P O O O O O O O", "tags": "1110011111001010100011011001101010001010101110000111001010011011011101011112112112111111121112112111212211211121221112212111221212211211211122111111111111111111111111111", "positions_angstrom": [[0.318, 1.471, 13.123], [2.088, 5.896, 10.362], [4.08, 7.192, 11.384], [3.596, 3.694, 6.601], [5.059, 10.08, 8.421], [8.824, 4.877, 11.646], [9.888, 7.774, 15.342], [10.117, 0.323, 12.239], [9.82, 2.687, 13.267], [3.542, 9.457, 13.844], [6.963, 6.134, 8.188], [6.933, 4.547, 8.479], [10.046, 9.702, 11.087], [4.485, 0.013, 5.211], [4.548, 4.956, 10.397], [4.47, 0.942, 7.725], [1.753, 2.019, 12.599], [0.477, 1.61, 7.868], [4.698, 9.013, 7.273], [1.615, 8.083, 7.06], [10.351, 7.831, 13.744], [10.251, 5.918, 9.29], [4.222, 6.594, 6.554], [10.429, 4.634, 11.392], [8.087, 3.768, 10.713], [10.227, 4.294, 7.21], [6.672, 10.283, 8.588], [4.792, 8.627, 11.231], [3.697, 0.397, 14.593], [5.058, 1.201, 6.208], [8.495, 4.768, 13.235], [3.952, 9.093, 5.81], [10.247, 0.01, 9.726], [4.401, 7.62, 5.273], [2.312, 8.982, 5.851], [0.42, 6.954, 6.988], [1.977, 6.806, 12.834], [8.428, 6.353, 7.486], [4.415, 3.497, 9.704], [5.656, 6.439, 7.296], [1.923, 9.19, 13.683], [4.059, 3.789, 8.149], [3.07, 2.904, 12.227], [3.408, 2.616, 10.657], [7.258, 3.276, 9.416], [4.502, 2.638, 5.757], [7.608, 0.792, 7.689], [0.862, 3.185, 7.685], [8.03, 2.126, 8.56], [7.589, 7.695, 10.791], [0.722, 8.612, 11.545], [0.816, 4.991, 10.077], [9.959, 5.845, 7.727], [2.048, 3.235, 6.585], [8.714, 8.849, 10.858], [10.395, 0.1, 8.122], [6.952, 7.235, 9.375], [1.39, 3.783, 9.112], [3.802, 5.15, 5.953], [4.548, 9.46, 9.838], [4.173, 9.585, 12.383], [8.996, 0.065, 7.26], [0.261, 4.766, 14.733], [3.389, 5.731, 11.294], [0.916, 9.347, 7.861], [9.486, 3.927, 14.251], [5.816, 2.682, 9.829], [6.349, 8.359, 11.583], [6.688, 1.162, 6.373], [3.061, 4.526, 12.403], [2.917, 7.122, 7.469], [8.268, 6.362, 11.372], [3.536, 9.95, 21.764], [9.251, 1.337, 21.148], [9.362, 9.371, 21.177], [6.739, -0.097, 25.946], [8.033, 5.12, 19.496], [5.949, -0.189, 17.244], [8.669, 5.679, 24.305], [1.045, 7.968, 21.664], [3.324, 1.705, 17.6], [9.933, 3.639, 23.564], [4.106, 7.123, 19.805], [7.52, 0.06, 21.353], [2.785, 8.361, 20.784], [10.135, 5.47, 20.516], [3.138, 1.316, 19.914], [3.972, 4.994, 19.262], [0.164, 2.042, 22.625], [5.266, 5.479, 24.815], [9.152, 7.089, 22.17], [5.529, 2.004, 22.991], [6.654, 8.088, 21.879], [3.579, 9.071, 24.773], [5.341, 6.633, 21.452], [10.359, 5.547, 22.919], [7.605, 7.257, 23.599], [3.856, 2.047, 21.76], [7.656, 4.676, 17.646], [7.069, 1.893, 18.105], [6.651, 4.481, 25.789], [0.097, 4.019, 17.38], [0.371, 7.18, 24.069], [5.499, 9.522, 24.755], [0.066, 0.306, 20.01], [8.409, 7.012, 19.124], [7.413, 2.346, 23.856], [6.213, 5.736, 23.033], [6.107, 5.326, 19.985], [3.679, 7.368, 22.456], [1.991, 2.142, 23.69], [2.147, 5.22, 18.302], [2.743, 0.214, 23.518], [6.064, 7.55, 24.925], [8.5, 7.078, 15.579], [10.026, 7.564, 20.202], [6.61, 1.742, 21.331], [6.384, -0.065, 23.138], [4.625, 3.766, 23.792], [10.171, 9.216, 18.713], [3.512, 6.211, 25.317], [2.91, 3.763, 22.575], [3.917, 4.967, 21.289], [1.517, 8.688, 17.843], [8.547, 8.937, 24.216], [9.891, 0.471, 23.66], [1.228, -0.18, 16.631], [8.903, 2.066, 25.895], [1.074, 3.494, 21.469], [1.839, 5.305, 23.283], [4.459, 0.957, 24.342], [0.816, 3.88, 19.407], [9.567, 1.143, 16.726], [8.181, 0.595, 24.776], [2.271, 9.906, 19.351], [10.214, 8.897, 23.075], [8.305, 3.722, 24.99], [9.177, 3.41, 19.356], [1.312, 0.616, 21.549], [0.951, 1.841, 19.16], [2.462, 7.338, 24.073], [1.457, 9.269, 23.821], [8.74, 2.963, 17.429], [1.446, 5.125, 16.332], [10.458, 0.22, 15.942], [0.616, 7.299, 16.326], [0.436, 0.85, 14.62], [1.166, 8.017, 12.931], [7.179, -0.275, 19.39], [8.515, 3.486, 15.447], [1.387, 7.401, 19.31], [5.471, 7.083, 16.466], [4.598, 3.944, 17.516], [9.612, 9.423, 15.646], [6.25, 0.637, 18.455], [4.839, 1.47, 14.349], [4.064, 7.43, 16.029], [7.45, 8.467, 17.411], [5.025, 0.933, 19.34], [6.805, 5.272, 15.486], [4.229, 8.25, 14.668], [3.767, 2.865, 16.785], [3.346, 8.343, 17.008], [4.826, 2.389, 15.639], [3.222, 6.201, 15.722], [6.161, 0.948, 14.05], [2.928, 3.316, 19.664], [2.636, 3.508, 15.966], [4.264, 2.399, 13.223]]}, "run_times": ["melt and quench of 2 cells with the learned potential PET-MAD, 64 runs (169 atoms): 3,320 to 8,867 s each on 4 vCPUs (AMD EPYC).", "r²SCAN relaxation, 127 runs (169 atoms): 142 to 1,340 s each on 16 vCPUs (AMD EPYC, Intel Xeon).", "HSE06 single point, 4 runs (169 atoms): 420 to 1,516 s each on 16 vCPUs (AMD EPYC, Intel Xeon)."]}